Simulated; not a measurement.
{"formula": "Eu2RhPdGa4", "space_group": "Amm2", "property": "magnetic ground state among collinear orders", "method": {"name": "r²SCAN", "program": "dft", "known_error": "On compounds whose moments are Eu's in our tests, it told rightly whether a magnet has a net moment or is an antiferromagnet in 40 of 65, gave a net moment to 25 of the 51 antiferromagnets, and gave moments to all 6 that have no magnetic order. Its competing phases and elements may have used any of our builds. Put on one zero, their energies agreed within 0.13 meV per atom in nine of ten, but about one magnetic run in fifty ended in another state."}, "notes": ["The moments are spins alone, and a site's is that within a sphere whose radius is about 0.4 of its atom's shortest bond.", "A label such as Eu1 counts that element's sites, in the structure's order.", "The polarisation is averaged over about 0.1 eV.", "Eu's filled 4f levels lie too high, and can add states of one spin at the Fermi level, so the polarisation may be far too large.", "r²SCAN puts Eu's filled 4f levels too high, which narrows the gap of a compound of divalent Eu or closes it, and its volume can be 5% too small.", "r²SCAN can choose the wrong magnetic order in a metal."], "caution": "Some of these results are doubtful; see the notes after them.", "values": {"magnetic_order": "ferromagnetic", "kind_of_order_is_decided_in_this_method": true, "net_moment_μB_per_formula_unit": 14.04, "magnetisation_T": 1.02, "site_moments_μB": {"Eu1": 6.72, "Eu2": 6.75, "Rh": -0.08}, "spin_polarisation_at_fermi_level_percent": 47, "list_of_orders": [{"order": "parallel spins", "energy_meV_per_magnetic_atom": 0}, {"order": "spins opposed in none of the Eu1–Eu2 pairs at 3.79 Å, all of the Eu1–Eu1 pairs at 4.22 Å and half at 5.73 Å", "energy_meV_per_magnetic_atom": 7.6}, {"order": "spins opposed in half of the Eu1–Eu2 pairs at 3.79 Å, none of the Eu1–Eu1 pairs at 4.22 Å and none at 5.73 Å", "energy_meV_per_magnetic_atom": 7.6}, {"order": "spins opposed in all of the Eu1–Eu2 pairs at 3.79 Å, all of the Eu1–Eu1 pairs at 4.22 Å and half at 5.73 Å", "energy_meV_per_magnetic_atom": 18.9}]}, "structure": {"cell": {"a": 7.179, "b": 4.209, "c": 10.641}, "sites": [["Eu", "2a", 0, 0, 0], ["Eu", "2b", 0.5, 0, 0.119], ["Rh", "2a", 0, 0, 0.2729], ["Pd", "2b", 0.5, 0, 0.8425], ["Ga", "4c", 0.1902, 0, 0.7188], ["Ga", "4c", 0.303, 0, 0.399]], "relaxed_in": "r²SCAN", "starting_structure": "a calculated one from the Open Quantum Materials Database"}, "ground_state": {"method": "r²SCAN", "program": "dft", "energy_above_hull_meV_per_atom": 36}, "notes_on_the_results": {"notes": ["By their coarse meshes of k-points, the list's energies can be several meV off.", "This is the lowest state found from ten collinear starts. The list's distances and energies, per Eu, are from rougher runs with fewer k-points, on the structure relaxed from parallel spins. With the full k-points, and relaxed only where that promised a gain, the best other state lies 6.8 meV per Eu higher. The list leaves out further states, from +11.4 up."]}}